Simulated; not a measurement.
{"formula": "YFeO4", "space_group": "I4_1/amd", "property": "orbital make-up of the electronic states", "method": {"name": "r²SCAN+U (U = 2.5 eV on Fe), with Löwdin's projections of the states", "program": "our DFT code", "known_error": "In our tests on eleven compounds of Cr to Ni, VASP's U, which acts on other orbitals than our DFT code's, gave the d states 1 to 9 points more of the valence edge, in one made the lowest empty state another band's, and moved the d states' centre up by up to 0.4 eV and the anion's p down by up to 0.6 in the five where those were compared, while another choice of orbitals often changes a share by 10 to 60% of itself."}, "notes": ["Our DFT code projects the states on free atoms' orbitals, made orthogonal by Löwdin's method, and our own script averages over energy, so counts and shares are approximate.", "A shell's centre is the mean energy of the middle 80% of its filled states, over all its element's atoms, and its marks are the means around their 10% and 90% points. Its count includes its share of the bonds, so a formally empty shell has one too.", "What a shell has below the lowest energy that is counted, as in the 2s bands of N, O and F, is left out, so its count can be short.", "Energies are from the valence-band top, and states are counted down to −12 eV. A shell may have gaps between its marks, so its centre is a mean and needn't be a level. Weight in a distant band can pull a mark far out, and the centre too.", "The U lowers the filled states of the shell that it acts on and raises the empty ones, so these figures depend on its size.", "The shares of the highest filled and the lowest empty state are means over any states that are degenerate with them. Those within 0.3 eV can differ, since a flatter band nearby can outweigh that state.", "The rest of the states lies in shells that aren't named, such as most elements' outer s, or in no orbital, as between the atoms. Most metals' empty p shells aren't projected on, so their neighbours' counts and shares take in part of that weight.", "The d shell of Y is wide enough to take in part of the neighbours' states, so its weight in the filled states can be too high.", "The remaining notes are on the crystal's structure and ground state.", "In our tests on oxides, the gap in r²SCAN with a U missed measured ones by 0.5 eV on average, and was about as often too wide as too narrow.", "r²SCAN+U can choose the wrong magnetic order, or give one to a crystal that really has none."], "caution": "The crystal's structure or ground state is in some doubt; see the notes after the results.", "values": {"filled_shells": {"Y 4d": {"electrons_per_atom": 1.1, "centre_eV": -3.75, "lower_mark_eV": -5.9, "upper_mark_eV": -1.9}, "Fe 3d": {"electrons_per_atom": 5.7, "centre_eV": -5.64, "lower_mark_eV": -7.3, "upper_mark_eV": -2.2}, "O 2p": {"electrons_per_atom": 4.8, "centre_eV": -3.14, "lower_mark_eV": -5.6, "upper_mark_eV": -1.4}}, "shares_within_0.3_eV_of_the_valence_band_top_percent": {"O 2p": 77, "Fe 3d": 20, "Y 4d": 1, "the rest": 3}, "shares_within_0.3_eV_of_the_conduction_band_bottom_percent": {"O 2p": 57, "Fe 3d": 34, "Y 4d": 4, "the rest": 5}, "shares_of_the_highest_filled_state_percent": {"O 2p": 80, "Fe 3d": 19, "the rest": 2}, "shares_of_the_lowest_empty_state_percent": {"O 2p": 54, "Fe 3d": 37, "Y 4d": 3, "the rest": 7}, "other_spins_edge_below_the_valence_band_top_eV": 1.24, "other_spins_edge_above_the_conduction_band_bottom_eV": 0.97, "top_and_bottom_have_opposite_spins": false}, "structure": {"origin_choice": 2, "cell": {"a": 7.062, "c": 6.351}, "sites": [["Y", "4a", 0, 0.75, 0.125], ["Fe", "4b", 0, 0.25, 0.375], ["O", "16h", 0, 0.0743, 0.1894]], "relaxed_in": "r²SCAN+U (U = 2.5 eV on Fe)", "starting_structure": "a calculated one from the Alexandria database"}, "ground_state": {"method": "r²SCAN+U", "program": "our DFT code", "energy_above_hull_meV_per_atom": 204, "magnetic_order": "ferromagnetic"}, "notes_on_the_results": {"notes": ["The remaining notes are on the crystal's structure and ground state.", "The gap depends on the magnetic order: on the k-points of the final runs in r²SCAN+U, an order with opposed spins at +5.9 meV per Fe has a gap about 0.5 eV wider than the given order's.", "The electrons with a U may settle in several states, and this is the lowest that a search found in this cell."]}, "run_times": {"this_property": ["Our DFT code, r²SCAN+U single point with density of states (12 atoms, 6×6×6 k-mesh, 12×12×12 k-mesh for the density of states, spin-polarised): 27 s on 16 vCPUs (AMD EPYC)."]}}